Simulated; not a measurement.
{"formula": "Ti5MoGa3", "space_group": "P6_3/mcm", "property": "magnetic ground state among collinear orders", "method": {"name": "r²SCAN", "program": "dft", "known_error": "On metals with no moment on V to Ni or in an f shell in our tests, it told rightly whether a magnet has a net moment or is an antiferromagnet in 4 of 7, gave moments to 7 of 18 that have no magnetic order, and made weak magnets' moments several times too large. Its competing phases and elements may have used any of our builds. Put on one zero, their energies agreed within 0.13 meV per atom in nine of ten, but about one magnetic run in fifty ended in another state."}, "notes": ["The moments are spins alone, and a site's is that within a sphere whose radius is about 0.4 of its atom's shortest bond.", "A label such as Ti1 counts that element's sites, in the structure's order.", "r²SCAN can give a metal moments that are too large, or that the real one lacks, and can choose the wrong order."], "caution": "Some of these results are doubtful; see the notes after them.", "structure": {"cell": {"a": 7.797, "c": 5.385}, "sites": [["Ti", "4d", "1/3", "2/3", 0], ["Ti", "6g", 0.3269, 0, 0.25], ["Mo", "2b", 0, 0, 0], ["Ga", "6g", 0.6632, 0, 0.25]], "relaxed_in": "r²SCAN", "starting_structure": "a calculated one from the Alexandria database"}, "values": {"magnetic_order": "ferromagnetic", "kind_of_order_is_decided_in_this_method": true, "net_moment_μB_per_formula_unit": 1.08, "magnetisation_T": 0.089, "site_moments_μB": {"Ti1": [0.88, -0.2], "Ti2": 0.06, "Mo": [0.1, -0.17]}, "spin_polarisation_at_fermi_level_percent": -32, "list_of_orders": [{"order": "parallel spins (0.8 μB on only half of the Ti)", "energy_meV_per_magnetic_atom": -6.3}, {"order": "spins opposed in none of the Ti1–Ti1 pairs at 2.68 Å and 1/3 at 4.50 Å (0.3 μB on Ti)", "energy_meV_per_magnetic_atom": -1.7}, {"order": "spins opposed in none of the Ti1–Ti1 pairs at 2.68 Å and 2/3 at 4.50 Å (0.3 μB on Ti)", "energy_meV_per_magnetic_atom": -0.9}, {"order": "parallel spins (0.3 μB on Ti)", "energy_meV_per_magnetic_atom": 0}, {"order": "the ground state's order (spins opposed in all of the Ti1–Ti1 pairs at 2.68 Å and none at 4.50 Å)", "energy_meV_per_magnetic_atom": 13.2}]}, "ground_state": {"method": "r²SCAN", "program": "dft", "energy_above_hull_meV_per_atom": 52}, "notes_on_the_results": {"notes": ["By their coarse meshes of k-points, the list's energies can be several meV off.", "The polarisation is averaged over about 0.1 eV, and is negative since it favours the minority spin.", "This is the lowest state found from 14 collinear starts. The list's distances and energies, per magnetic atom, are from rougher runs with fewer k-points, on the structure relaxed from parallel spins. With the full k-points, and relaxed only where that promised a gain, the best other state lies 7.6 meV per magnetic atom higher. The list leaves out further states, from +1.9 up. The atoms that count as magnetic here are 1/5 of the Ti.", "In its magnetic order, a distortion shifts atoms by up to 0.03 Å, which is averaged out in the structure that is given."]}}